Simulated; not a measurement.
{"formula": "C7H9N", "space_group": "Fdd2", "property": "orbital make-up of the electronic states", "method": {"name": "r²SCAN+rVV10, with Löwdin's projections of the states", "program": "our DFT code", "known_error": "In our tests on 61 crystals, our DFT code and VASP agreed within 0.05 eV on a centre and 1 point on a share nine times in ten, but another choice of orbitals often changes a share by 10 to 60% of itself, and typically moves a centre by 0.1 eV, or by 0.3 for an early metal's d and 0.7 for a metal's p."}, "notes": ["Our DFT code projects the states on free atoms' orbitals, made orthogonal by Löwdin's method, and our own script averages over energy, so counts and shares are approximate.", "A shell's centre is the mean energy of the middle 80% of its filled states, over all its element's atoms, and its marks are the means around their 10% and 90% points. Its count includes its share of the bonds, so a formally empty shell has one too.", "What a shell has below the lowest energy that is counted, as in the 2s bands of N, O and F, is left out, so its count can be short.", "Energies are from the valence-band top, and states are counted down to −12 eV. A shell may have gaps between its marks, so its centre is a mean and needn't be a level. Weight in a distant band can pull a mark far out, and the centre too.", "The shares of the highest filled and the lowest empty state are means over any states that are degenerate with them. Those within 0.3 eV can differ, since a flatter band nearby can outweigh that state.", "The rest of the states lies in shells that aren't named, such as most elements' outer s, or in no orbital, as between the atoms.", "The remaining notes are on the crystal's structure and ground state.", "In a crystal of molecules, the gap in r²SCAN+rVV10 was typically 35 to 45% narrower than by G₀W₀ in our tests."], "structure": {"cell": {"a": 13.557, "b": 14.45, "c": 6.193}, "sites": [["C", "8a", 0, 0, 0], ["C", "16b", 0.0206, 0.0805, 0.886], ["C", "16b", 0.0196, 0.078, 0.6609], ["C", "16b", 0.039, 0.1622, 0.5267], ["H", "8a", 0, 0, 0.1756], ["H", "16b", 0.0376, 0.1445, 0.9695], ["H", "16b", 0.0306, 0.3108, -0.0367], ["H", "16b", 0.0852, 0.1446, 0.3882], ["H", "16b", 0.0754, 0.2166, 0.6191], ["N", "8a", 0, 0, 0.552]], "relaxed_in": "r²SCAN+rVV10", "starting_structure": "a measured one from the Crystallography Open Database"}, "values": {"filled_shells": {"C 2p": {"electrons_per_atom": 2.9, "centre_eV": -4.3, "lower_mark_eV": -8.4, "upper_mark_eV": -0.7}, "H 1s": {"electrons_per_atom": 0.7, "centre_eV": -4.91, "lower_mark_eV": -9.9, "upper_mark_eV": -2.7}, "N 2p": {"electrons_per_atom": 3.6, "centre_eV": -2.85, "lower_mark_eV": -8.9, "upper_mark_eV": -0.1}}, "shares_within_0.3_eV_of_the_valence_band_top_percent": {"C 2p": 52, "N 2p": 34, "H 1s": 6, "the rest": 9}, "shares_within_0.3_eV_of_the_conduction_band_bottom_percent": {"C 2p": 66, "N 2p": 23, "H 1s": 5, "the rest": 6}, "shares_of_the_highest_filled_state_percent": {"N 2p": 53, "C 2p": 29, "H 1s": 4, "the rest": 14}, "shares_of_the_lowest_empty_state_percent": {"C 2p": 64, "N 2p": 26, "H 1s": 5, "the rest": 6}}, "ground_state": {"method": "r²SCAN+rVV10", "program": "our DFT code", "energy_above_hull_meV_per_atom": 123, "magnetic_order": "none"}, "notes_on_the_results": {"notes": ["The remaining notes are on the crystal's structure and ground state.", "Its volume ends 6% smaller than in the measured structure from which it began. The calculation leaves out thermal and zero-point expansion."]}, "run_times": {"this_property": ["Our DFT code, r²SCAN+rVV10 single point with density of states (34 atoms, 5×5×5 k-mesh, 11×11×11 k-mesh for the density of states): 92 s on 16 vCPUs (Intel Xeon)."]}}